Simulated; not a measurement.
{"formula": "LaCmO2Cl2", "space_group": "P4mm", "property": "band gap", "method": {"name": "HSE06, without phonons or spin–orbit coupling, but for the values that name the coupling", "program": "dft", "known_error": "We have no test on such magnets, and in our tests on four magnetic dioxides of actinides HSE06 missed the measured gap by 0.3 eV on average."}, "notes": ["Whether the gap is direct is judged in the zone of the magnetic cell, which is twice as large as the crystal's primitive cell and folds its bands.", "That is with the moments along c, and is only an estimate, since a magnet's band edges may be other states in the two methods.", "The remaining notes are on the crystal's structure and ground state.", "Nearly all the compounds of Cm from which the hull is built are copies of like elements' compounds, so a missing competing phase is likelier than usual.", "r²SCAN can choose the wrong magnetic order, or give one to a crystal that really has none."], "values": {"band_gap_eV": 5.63, "gap_type": "indirect", "least_direct_gap_eV": 5.73, "band_gap_with_spin_orbit_eV": 5.07}, "structure": {"cell": {"a": 4.056, "c": 6.883}, "sites": [["La", "1a", 0, 0, 0], ["Cm", "1b", 0.5, 0.5, 0.3493], ["O", "2c", 0.5, 0, 0.1802], ["Cl", "1a", 0, 0, 0.5419], ["Cl", "1b", 0.5, 0.5, 0.8026]], "relaxed_in": "r²SCAN", "starting_structure": "a guess, made by putting other elements into another crystal's structure, with its cell estimated from like compounds, by learned potentials and a fit to DFT's volumes"}, "ground_state": {"method": "r²SCAN", "program": "dft", "energy_above_hull_meV_per_atom": 7, "band_gap_eV": 4.16, "band_gap_with_spin_orbit_eV": 3.6, "magnetic_order": "antiferromagnetic"}, "notes_on_the_results": {"notes": ["The gap with spin–orbit coupling is HSE06's, less the 0.56 eV that the coupling takes from the gap in r²SCAN on this structure."]}, "run_times": {"this_property": ["HSE06 single point with band energies (12 atoms, 32 k-points, bands at 2 k-points, spin-polarised): 2.8 min on 16 vCPUs (Intel Xeon)."]}}